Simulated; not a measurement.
{"formula": "NiPdP", "space_group": "P-62m", "property": "relaxed structure and formation energy", "method": {"name": "r²SCAN", "program": "dft", "known_error": "On compounds other than oxides and halides in our tests, it missed measured formation enthalpies by 0.06 eV per atom and volumes by 1.6% on average. Its competing phases and elements may have used any of our builds. Put on one zero, their energies agreed within 0.13 meV per atom in nine of ten, but about one magnetic run in fifty ended in another state."}, "notes": ["A learned potential took the relaxation's first steps, and DFT finished it. No distortion of lower symmetry was looked for, except any that an order of spins or orbitals brings, so the crystal may be unstable against one.", "The hull is built from a list of measured and predicted phases of these elements, in the same method. Most of those were relaxed by a learned potential and then loosely by DFT, which in a few left the potential's cell as it was.", "In our tests the cohesive energies of 22 transition metals missed by 0.4 eV per atom on average, and a compound carries its elements' errors in proportion.", "The states at the Fermi level are averaged over about 0.1 eV.", "A label such as P1 counts that element's sites, in the structure's order.", "A real form can lie above another if it is made at high pressure or temperature. DFT can also misrank two forms, as r²SCAN puts rutile above anatase, and hcp Co above bcc."], "values": {"formation_energy_eV_per_atom": -0.468, "energy_above_hull_meV_per_atom": 47, "cohesive_energy_eV_per_atom": 4.51, "band_gap_eV": 0.0, "states_at_fermi_level_per_eV_per_atom": 0.62, "unenhanced_sommerfeld_coefficient_mJ_per_K2_per_mol_of_atoms": 1.47, "density_g_per_cm3": 8.7, "volume_Å3_per_atom": 12.47, "magnetic_order": "none", "dimensions_of_bonding": 3, "is_polar": false, "nearest_neighbours_Å": {"Ni–P": 2.27, "Pd–P": 2.42}, "neighbours": {"Ni": "4 P (2 at 2.27 and 2 at 2.36 Å), 2 Ni at 2.62 Å and 6 Pd (2 at 2.73 and 4 at 2.79 Å) [NiP₄ tetrahedron, angles 99 to 115°]", "Pd": "5 P (1 at 2.42 and 4 at 2.57 Å) and 6 Ni (2 at 2.73 and 4 at 2.79 Å)", "P1": "6 Ni at 2.36 Å and 3 Pd at 2.42 Å [PNi₆Pd₃ tricapped trigonal prism]", "P2": "3 Ni at 2.27 Å and 6 Pd at 2.57 Å [PNi₃Pd₆ tricapped trigonal prism]"}, "shortest_distances_of_other_pairs_Å": {"Pd–Pd": 3.14}, "lowest_mixture_of_other_formulas": [{"formula": "Ni2P", "space_group": "Fm-3m", "share_of_atoms": 0.5, "formation_energy_eV_per_atom": -0.524, "structure_is_from": "Alexandria"}, {"formula": "Pd3P", "space_group": "Pnma", "share_of_atoms": 0.4, "formation_energy_eV_per_atom": -0.509, "structure_is_from": "the Materials Project"}, {"formula": "PdP2", "space_group": "C2/c", "share_of_atoms": 0.1, "formation_energy_eV_per_atom": -0.497, "structure_is_from": "the Materials Project"}], "energy_above_that_mixture_meV_per_atom": 47}, "structure": {"cell": {"a": 5.978, "c": 3.628}, "sites": [["Ni", "3f", 0.2535, 0, 0], ["Pd", "3g", 0.5945, 0, 0.5], ["P", "1b", 0, 0, 0.5], ["P", "2c", "1/3", "2/3", 0]], "relaxed_in": "r²SCAN", "before_relaxation": {"source": "a calculated one from the Materials Project", "space_group": "P-62m", "cell": {"a": 6.038, "c": 3.627}, "sites": [["Ni", "3f", 0.2545, 0, 0], ["Pd", "3g", 0.5958, 0, 0.5], ["P", "1b", 0, 0, 0.5], ["P", "2c", "1/3", "2/3", 0]]}}, "notes_on_the_results": {"notes": ["Through its 4 P, Ni shares edges with 2 Ni and 6 Pd, and corners with 10 Ni (Ni–P–Ni 100 to 143°) and 6 Pd. Through its 5 P, Pd shares edges with 6 Ni and 6 Pd, and corners with 6 Ni and 10 Pd (Pd–P–Pd 120 to 139°).", "The formation energy is relative to ferromagnetic fcc Ni, fcc Pd (ferromagnetic in r²SCAN, unlike the real metal; the moments lower that metal by about 10 meV per Pd atom) and black P (measured enthalpies usually start from red P or else from white P, which lies higher).", "Another structure of this formula, one built by analogy with a form of CoPdP, in space group P4/nmm, lies 15 meV per atom below the crystal. That structure has a formation energy of −0.484 eV per atom and 12.8 Å³ per atom, and is listed with 6 atoms in its primitive cell. On its own mesh of k-points, that structure's gap is zero in r²SCAN.", "The Ni₂P in the mixture lies 33 meV per atom below a measured form, which is in space group P-62m (COD 1537576).", "The relaxed crystal is itself among the listed phases, one from the Materials Project, and the Materials Project or the COD lists a sample in its space group.", "No lower state came from starting with parallel or opposed spins."]}, "run_times": {"relaxation_and_ground_state": ["r²SCAN single point, 8 runs: from 12 s (9 atoms, 112 k-points, spin-polarised) to 32 s (18 atoms, 180 k-points, spin-polarised, light settings) on 4 vCPUs (AMD EPYC), summing to 2.7 min.", "r²SCAN single point, 3 runs (18 atoms, 180 k-points, spin-polarised, light settings): 19 to 27 s each on 16 vCPUs (AMD EPYC), summing to 68 s.", "r²SCAN relaxation (9 atoms, 396 k-points, 6 steps): 27 s on 4 vCPUs (AMD EPYC).", "r²SCAN single point with band energies (9 atoms, 539 k-points, bands at 180 k-points): 20 s on 4 vCPUs (AMD EPYC).", "Together these used 32 vCPU-minutes."]}}